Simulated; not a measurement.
{"fragment": "BH", "formula": "BH", "covered_by": "O*, 9 in the cell, or 8.0 a nm²", "face": "Mo(110)", "about": "Part of a network of reactions for the thermal atomic layer deposition of Mo on itself. The slab was cut from the crystal at rev-vdW-DF2's lattice (a = 3.149 Å), and is 6.7 Å thick, with its lowest 50% of atoms held. In rev-vdW-DF2's tests of this slab with Cl, CO and an adatom, a finer k-mesh than the energies' moved an energy of adsorption by up to 0.03 eV (1.5%), a wider cell (where the site was the same) by 0.02 eV (0.8%), and more held layers by 0.02 eV (0.9%), where the percentages are of those energies' mean size. ", "method": "Plane-wave PAW DFT in our DFT code. rev-vdW-DF2 made the structures and vibrations, from starts that learned potentials proposed, and r²SCAN+rVV10, optB88-vdW and RPBE are single points on those structures. optB88-vdW is close kin to rev-vdW-DF2, so their agreement shows little. RPBE has no dispersion, so it binds large fragments too weakly, to the slab and to each other. A star marks what is adsorbed. Energies are electronic, with no zero-point energy unless they say so. PET-MAD ran with D3 dispersion. The slab is Mo64, with its lowest 32 atoms held, in a cell of 1.12 nm² by 22.5 Å, with a dipole correction. Its k-mesh is 2×2 shifted for structures and 3×3 for energies, which are extrapolated from a Gaussian smearing of 0.2 eV. Each energy had a search for lower electronic states. rev-vdW-DF2's also tested for a magnet, and the other methods have spin only where it found one. In a bond or a structure the slab's atoms are marked (s) and the layer's (l), and z is from the slab's highest atom under the layer alone. Atoms count as bonded within 1.22 times the sum of their covalent radii plus 0.1 Å, and hollows of different stacking aren't told apart. Wavenumbers are with the slab held still, so by the reduced mass the stretch of a bond to one of its atoms is too low, by up to about half where that atom is much the lighter. The layer is held still too, so the stretch of a heavy atom's bond to one of its light atoms can be several times too low. The layer's copies are spectators, and whatever the equation names is added to them. Every structure has that same count, which stay whole on the slab but are arranged anew, and its energy is taken against the layer alone, as its own search arranged it, which needn't be the lowest way. What is added can squeeze the spectators into the rest of a small cell, which can cost more than on a wide face at this coverage. Only a metal atom that is added, bare or in a complex, may bond to spectators, and not if one of its ligands is their like. Any other bond to one counts as another species, and so as another step. Whether such a layer would form, or last at a process's temperature, isn't tested here.", "the_layer_alone_in_rev-vdW-DF2": {"copies_by_their_bonds": {"O to 3 Mo": 9}}, "known_errors": ["Against 9 binding energies of H, O and small molecules on Ru, Rh and Ir, derived from measurements, the mean absolute error was 0.33 eV (29% of the mean size) in rev-vdW-DF2, 0.49 (43%) in r²SCAN+rVV10, 0.33 (29%) in optB88-vdW and 0.29 (25%) in RPBE. In rev-vdW-DF2, all of them were too strong. RPBE's error is mostly that of NH₃ and two alkanes, which it binds too weakly or not at all. In rev-vdW-DF2, 7 differences between them of over 0.2 eV (0.61 on average) were 25% off, and 100% had the right sign. So rev-vdW-DF2 missed our pass mark (0.2 eV and 25%, with differences under 50% off and 85% right in sign). Trends between faces are barely tested. No measured case had a halogen, a precursor or a large ligand, or was on Mo or a compound.", "That check is of clean faces. Among spectators only two values were checked, water's binding among O on Ru and CO's barrier to burning among O on Rh (with 0.44 of a layer, against the measured 0.5), and the mean absolute error was 0.18 eV (20% of the mean size) in rev-vdW-DF2, 0.33 (37%) in r²SCAN+rVV10, 0.18 (21%) in optB88-vdW and 0.27 (30%) in RPBE. These are too few for a pass.", "A lower arrangement may exist. A fragment that is no step's reactant has seldom had such a start.", "Of 161 random states and tops on covered faces, a search twice as long from another seed found one lower by over 0.1 eV for 29 (18%), by 1.12 eV at most, and only a higher one for 25. It found one for 1 of the 2 that had none.", "In 14 random cases with no spin in the narrower cells, VASP's r²SCAN+rVV10 gave the saddles' heights over their two ends within 0.008 eV of this program's on average (1.0% of their mean size), and 0.04 eV at worst."], "search": "The learned potential PET-MAD relaxed 72 starts, and then 32 changes to the lowest. Some were set aside, as it bonded to a spectator (13 starts). Another learned potential relaxed the lowest again. DFT relaxed 3 of the proposed structures.", "reaction": "BH3(g) → BH* + H2(g)", "its_energy_eV": {"covered": {"rev-vdW-DF2": -1.22, "r²SCAN+rVV10": -1.26, "optB88-vdW": -1.06, "RPBE": -0.83, "range": "0.43 eV, 39% of their mean size (0.20 eV without RPBE)", "signs": "agree"}, "clean": {"rev-vdW-DF2": -1.66, "r²SCAN+rVV10": -1.8, "optB88-vdW": -1.51, "RPBE": -1.36}}, "rise_from_the_clean_face_eV": {"rev-vdW-DF2": 0.43, "r²SCAN+rVV10": 0.55, "optB88-vdW": 0.46, "RPBE": 0.53, "range": "0.12 eV, 24% of their mean size (0.12 eV without RPBE)", "signs": "agree"}, "in_rev-vdW-DF2": {"bonded": "B to 4 Mo", "bonded_on_the_clean_face": "B to 4 Mo; H to 1 Mo", "bonds_to_the_slab_Å": {"B1–Mo(s)": [2.16, 2.18, 2.44, 2.44]}, "own_bonds_Å": {"B1–H2": 1.21}, "bader_charge_e": -0.46, "bader_charges_e": {"B1": 0.06, "H2": -0.52}, "work_function_eV": {"the_layer_alone": 5.43, "with_it": 5.63}, "wavenumbers_cm-1": "297 410 453 492 518 2514", "to_the_nearest_spectators_Å": ["B1–O(l) 3.20", "B1–O(l) 3.21", "B1–O(l) 3.24"], "structure_Å": "B1 0.00 0.00 1.23; H2 -0.06 -0.08 2.44; Mo(s) -0.99 -1.30 -0.21; Mo(s) -1.71 1.20 -0.02; Mo(s) 1.68 -1.17 -0.10; Mo(s) 0.95 1.36 -0.15; O(l) -1.31 -2.91 1.00; O(l) 1.44 -2.86 1.00; O(l) 1.25 2.98 1.00"}, "run_times": ["a search for a fragment's layers with the learned potential PET-MAD (89 atoms): 1,288 s on 16 vCPUs (AMD EPYC).", "anneals by molecular dynamics, and relaxations with a learned potential, and not DFT (73 atoms): 126 s on one shared H100.", "relaxations with a learned potential, and not DFT, 2 runs (73 to 75 atoms): 1 s each on one shared H100.", "rev-vdW-DF2 relaxation of a slab in our DFT code, 8 runs (73 to 75 atoms): 36 to 154 s each on 16 vCPUs (AMD EPYC, Intel Xeon).", "rev-vdW-DF2 single point on a slab in our DFT code, with a search for lower electronic states, 3 runs (73 to 75 atoms): 18 to 279 s each on 16 vCPUs (AMD EPYC).", "a search for a fragment's poses with the learned potential PET-MAD (66 atoms): 68 s on 16 vCPUs (AMD EPYC).", "a search for a fragment's poses among spectators with the learned potential PET-MAD (75 atoms): 173 s on 16 vCPUs (AMD EPYC).", "r²SCAN+rVV10 single point on a slab in our DFT code, with a search for lower electronic states, 2 runs (73 to 75 atoms): 95 to 124 s each on 16 vCPUs (AMD EPYC).", "optB88-vdW single point on a slab in our DFT code, with a search for lower electronic states, 2 runs (73 to 75 atoms): 36 to 179 s each on 16 vCPUs (AMD EPYC, Intel Xeon).", "RPBE single point on a slab in our DFT code, with a search for lower electronic states, 2 runs (73 to 75 atoms): 32 to 56 s each on 16 vCPUs (AMD EPYC).", "rev-vdW-DF2 force constants of an adsorbate by finite differences in our DFT code (75 atoms): 257 s on 16 vCPUs (AMD EPYC)."]}